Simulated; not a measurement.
{"formula": "Fe3Ir", "space_group": "Pmmn", "property": "relaxed structure and formation energy", "method": {"name": "r²SCAN", "program": "dft", "known_error": "On magnetic metals in our tests, it missed measured formation enthalpies by 0.08 eV per atom and volumes by 2% on average. Its competing phases and elements may have used any of our builds. Put on one zero, their energies agreed within 0.13 meV per atom in nine of ten, but about one magnetic run in fifty ended in another state."}, "notes": ["A learned potential took the relaxation's first steps, and DFT finished it. No distortion of lower symmetry was looked for, except any that an order of spins or orbitals brings, so the crystal may be unstable against one.", "The values with spin–orbit coupling rest on a further run, with no atom moved and the spins started along c. All the others leave it out.", "The hull is built from a list of measured and predicted phases of these elements, in the same method. Most of those were relaxed by a learned potential and then loosely by DFT, which in a few left the potential's cell as it was.", "In our tests the cohesive energies of 22 transition metals missed by 0.4 eV per atom on average, and a compound carries its elements' errors in proportion.", "The states at the Fermi level are averaged over about 0.1 eV.", "A label such as Fe1 counts that element's sites, in the structure's order.", "The formation energy is relative to ferromagnetic bcc Fe and fcc Ir.", "r²SCAN puts the magnetic metals Cr, Fe and Co too low in energy beside many of their compounds, so one that has been made can seem unstable, most of all where that element is among its competing phases. In our tests, the formation energies of CoSb, Co₂P, Zr₂Co, HfCo₂, FeGe, FeSi and Cr₃Si lay about 0.1 to 0.2 eV per atom above measured ones, but those of Pt's alloys with Cr or Fe (CrPt₃, FePt, FePt₃ and Fe₃Pt) lay about as far below.", "r²SCAN can give a metal moments that are too large, or that the real one lacks, and can choose the wrong order."], "caution": "Some of these results are doubtful; see the notes after them.", "structure": {"origin_choice": 2, "cell": {"a": 4.319, "b": 5.08, "c": 4.568}, "sites": [["Fe", "2a", 0.25, 0.25, 0.1575], ["Fe", "4e", 0.25, 0.0079, 0.6619], ["Ir", "2b", 0.25, 0.75, 0.1584]], "relaxed_in": "r²SCAN", "before_relaxation": {"source": "a calculated one from the Alexandria database", "space_group": "Pmmn", "origin_choice": 2, "cell": {"a": 4.141, "b": 5.12, "c": 4.521}, "sites": [["Fe", "2a", 0.25, 0.25, 0.1674], ["Fe", "4e", 0.25, 0.0023, 0.6572], ["Ir", "2b", 0.25, 0.75, 0.1628]]}}, "values": {"formation_energy_eV_per_atom": -0.005, "energy_above_hull_meV_per_atom": 159, "cohesive_energy_eV_per_atom": 5.28, "band_gap_eV": 0.0, "states_at_fermi_level_per_eV_per_atom": 0.69, "unenhanced_sommerfeld_coefficient_mJ_per_K2_per_mol_of_atoms": 1.63, "density_g_per_cm3": 11.92, "volume_Å3_per_atom": 12.53, "magnetic_order": "antiferromagnetic", "kind_of_order_is_decided_in_this_method": true, "net_moment_μB_per_formula_unit": 0.0, "formation_energy_with_spin_orbit_eV_per_atom": -0.005, "band_gap_with_spin_orbit_eV": 0.0, "states_at_fermi_level_with_spin_orbit_per_eV_per_atom": 0.69, "dimensions_of_bonding": 3, "is_polar": false, "nearest_neighbours_Å": {"Fe–Fe": 2.46, "Fe–Ir": 2.54}, "neighbours": {"Fe1": "4 Ir (2 at 2.54 and 2 at 2.60 Å) and 8 Fe (2 at 2.58, 2 at 2.61 and 4 at 2.66 Å) [anticuboctahedron]", "Fe2": "8 Fe at 2.46 to 2.66 Å and 4 Ir (3 at 2.62 and 1 at 2.65 Å) [anticuboctahedron]", "Ir": "12 Fe at 2.54 to 2.65 Å [anticuboctahedron]"}, "shortest_distances_of_other_pairs_Å": {"Ir–Ir": 3.63}, "lowest_mixture_of_other_formulas": [{"formula": "Fe13Ir3", "space_group": "P4/mmm", "share_of_atoms": 0.8, "formation_energy_eV_per_atom": -0.133, "structure_is_by_analogy": true}, {"formula": "FeIr", "space_group": "Pm-3m", "share_of_atoms": 0.2, "formation_energy_eV_per_atom": -0.2, "structure_is_by_analogy": true}], "energy_above_that_mixture_meV_per_atom": 142}, "notes_on_the_results": {"notes": ["The crystal lies 159 meV per atom above another structure of this formula, one built by analogy with a form of Fe₃Co, in space group P4/mmm. That structure has a formation energy of −0.164 eV per atom and 12.7 Å³ per atom, and is listed with 4 atoms in its primitive cell. On its own mesh of k-points, that structure's gap is zero in r²SCAN.", "Against the structure on which the magnetic orders were first compared, the lowest one's relaxation strains the crystal by up to 2.6% and shifts atoms by up to 0.08 Å."]}, "run_times": {"relaxation_and_ground_state": ["The learned potential PET-OMat, first guess at the structure, which DFT may not use (8 atoms): 8 s on 4 vCPUs (AMD EPYC).", "r²SCAN single point, 9 runs (8 atoms): from 8 s (420 k-points, light settings) to 24 s (420 k-points, spin-polarised, light settings) on 4 vCPUs (AMD EPYC), summing to 2.2 min.", "r²SCAN single point, 15 runs (spin-polarised): from 7 s (16 atoms, 216 k-points, light settings) to 22 s (16 atoms, 448 k-points) on 16 vCPUs (AMD EPYC), summing to 3.4 min.", "r²SCAN relaxation, 7 runs (spin-polarised): from 12 s (8 atoms, 360 k-points, 4 steps) to 23 s (8 atoms, 864 k-points, 4 steps) on 16 vCPUs (AMD EPYC), summing to 2.0 min.", "r²SCAN single point with band energies (16 atoms, 448 k-points, bands at 210 k-points, spin-polarised): 41 s on 16 vCPUs (AMD EPYC).", "r²SCAN single point with density of states (16 atoms, 108 k-points, 864-point k-mesh for the density of states, spin-polarised): 21 s on 16 vCPUs (AMD EPYC).", "r²SCAN+SOC single point with density of states (16 atoms, 108 k-points, 864-point k-mesh for the density of states): 93 s on 16 vCPUs (AMD EPYC).", "Together these used 2.3 vCPU-hours."]}}